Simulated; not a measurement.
{"formula": "SrGa2As2O7", "space_group": "R32", "property": "point defect", "of": {"defect": "Si on Ga's site"}, "method": {"name": "r²SCAN supercell at one k-point, searched from several starting structures in PBEsol, corrected for its size, and set against HSE06's band edges", "program": "VASP 6.6.1, with our DFT code for the band edges and the permittivity, and pydefect 0.10.1 for the correction"}, "notes": ["Charges from +1 to −1 were calculated, in a supercell of 48 atoms whose images lie 10.1 Å apart. There, at one mean-value k-point, away from Γ, VASP relaxed eleven defect structures with PBEsol, and then, with r²SCAN, the best at each charge that the defect held. A relaxation stops, often at its first step in the second functional, once it is predicted to gain under 4 meV more in the first or 8 meV in the second, and that gain is counted. One that runs out of steps may have up to 50 meV left. The size correction (after Kumagai and Oba) uses a static permittivity of 5.5 to 11.3 by axis.", "The remaining notes are on the crystal's structure and ground state.", "The gap in r²SCAN is typically 20 to 30% too narrow, by our tests."], "caution": "Some of these results are doubtful; see the notes after them.", "structure": {"cell": {"a": 5.26, "c": 24.33}, "sites": [["Sr", "3a", 0, 0, 0], ["Ga", "6c", 0, 0, 0.4275], ["As", "6c", 0, 0, 0.231], ["O", "3b", 0, 0, 0.5], ["O", "18f", 0.0209, 0.4006, 0.9353]], "relaxed_in": "r²SCAN", "starting_structure": "a calculated one from the Open Quantum Materials Database"}, "values": {"host_band_gap_eV": 5.38, "stable_charges": [1], "further_charges_may_be_stable": true, "transition_levels": [], "formation_energy_with_fermi_level_at_valence_band_top_eV": {"+1": -2.21}, "formation_energy_with_fermi_level_in_mid_gap_eV": 0.48, "growth_for_these_energies": {"favours_the_defect": "most", "chemical_potentials_from_elements_at_0_K_eV": {"Si": -4.94, "Ga": -2.05}, "in_equilibrium_with": ["the phases into which the crystal would decompose, in its place", "elemental As", "solid Ga₂O₃ from the Materials Project", "solid SrAs₂O₄ (structure by analogy)", "solid As₂O₃ from the Materials Project", "solid SrGa₂Si₂O₈ from the Materials Project"]}}, "ground_state": {"method": "r²SCAN", "program": "our DFT code", "energy_above_hull_meV_per_atom": 10, "magnetic_order": "none"}, "notes_on_the_results": {"notes": ["The perfect crystal gains by a distortion that a defect or a carrier set off in another calculation, so it is probably unstable at 0 K, and these numbers are for the undistorted form.", "Aligned by the mean electrostatic potential, HSE06's valence-band top lies 0.53 eV below r²SCAN's, and its conduction-band bottom 0.37 eV above r²SCAN's, whose gap is 4.48 eV with the supercell's settings. Unless it is said below, a deep level stays put while those edges move, so its depth changes by that edge's shift.", "At a charge of +1, it has 4 O at 1.59 to 1.65 Å, where Ga had 4 O at 1.76 to 1.86 Å. At a charge of −1, it has 4 O at 1.57 to 1.69 Å, where Ga had 4 O at 1.76 to 1.86 Å, and one O atom has moved 0.7 Å off its site.", "These energies put the crystal 10 meV per atom above its competing phases of other formulas, which is within the functional's error, so it is taken as level with them, which narrows the chemical potentials' range or fixes them.", "The following capture's numbers are only for information, and aren't settled, since the energy of one of its two charges isn't. At a charge of −1 the defect can capture a hole from the valence-band top, which frees 3.92 eV. The atoms then move, by 3.9 amu^½ Å in mass-weighted distance, and give 1.30 eV to phonons, so the emission peaks at 2.62 eV. Of that relaxation, 0.34 eV is the correction for the cell's size, mostly for the ions' polarisation beyond it. The motion and its forces are only those within the cell. By the forces that set off that motion, the phonons' mean energy is 49 meV, and so the Huang–Rhys factor is 26. That makes the band 0.60 eV wide at half its height in the cold, and 0.69 eV at 300 K. The two states' parabolas cross 1.3 eV up, which is the classical barrier to capture without light. Any error in HSE06's gap passes into these energies. This capture is at the level (0/−1), 3.92 eV above the valence-band top and 1.46 eV below the conduction-band bottom. That isn't among the levels above, since the state at a charge of 0 misses being stable by 0.06 eV where it comes nearest. In that state, with one unpaired electron and 61% of the atoms' spin on one As, it has 4 O at 1.59 to 1.69 Å, where Ga had 4 O at 1.76 to 1.86 Å.", "At a charge of −1 at least one starting structure didn't settle, or rearranged the whole cell, and is left out.", "At a charge of −1, but for the move of the conduction-band bottom to HSE06's, electrons are bound hardly more deeply than in the perfect crystal, if at all, and may lie on the host. So that charge isn't counted. Whether a charge more negative than +1 is stable isn't known, since that turns on an energy that this method can't give.", "These numbers aren't settled, and are only for information. With the Fermi level at the valence-band top, the formation energy came out at 1.84 eV at a charge of 0 and 5.76 eV at −1. Counted from the valence-band top, the runs put the level (+1/−1) at 3.99 eV.", "O₂ is taken as no richer than at 1000 K and 1 bar, and all else is at 0 K. With the Fermi level less than 2.21 eV above the valence-band top its energy is below zero, so it would form until it had pushed the Fermi level back.", "Only the nearest neighbours are listed, so longer bonds may be left out. HSE06 often makes so wide a gap too narrow, by a few tenths of an eV or, in the widest, by over 2 eV, so levels may lie further from one edge or both than is given, and one just inside the true gap may be missed. The edges' error also passes into the formation energies of charged states, and of those with a shallow or localised carrier."], "on_the_method": {"known_error": "Twenty donors' levels were 0.15 eV from measured ones on average, but the seven deeper than 0.1 eV were 0.4 off and the worst 1.4; formation energies were 0.5 eV off for Schottky and Frenkel pairs, nearly all in halides, and a like calculation of neutral oxygen vacancies was 0.8 eV off."}}, "run_times": {"this_property": ["Our DFT code, r²SCAN single point (12 atoms, 49 k-points): 8 s on 4 vCPUs (AMD EPYC).", "Our DFT code, HSE06 single point with band energies (12 atoms, 36 k-points, bands at 2 k-points): 37 s on 16 vCPUs (AMD EPYC).", "Our DFT code, r²SCAN single point with band energies (12 atoms, 108 k-points, bands at 4 k-points): 11 s on 4 vCPUs (AMD EPYC).", "Our DFT code, r²SCAN DFPT Γ-point phonons, permittivity and Born charges with their ground state (12 atoms, 49 k-points, further k-points of its own for the field's response): 16 s on 16 vCPUs (AMD EPYC).", "pydefect, finite-size charge corrections, 11 runs: 3 to 4 s each on 4 vCPUs (AMD EPYC), summing to 34 s.", "Its runs, timed or not, include those on the perfect crystal, and any on an element, but not those behind its hull of competing phases."]}}